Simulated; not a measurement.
{"formula": "LaRh4In", "space_group": "F-43m", "property": "optical response and colour of a metal", "method": {"name": "r²SCAN", "program": "dft", "known_error": "In our tests on 21 metals, its reflectance near 633 nm missed the measured one by 4 percentage points in the median, but by 19 to 28 in copper, TiN and AuAl₂, and in an earlier test by 38 in VN."}, "notes": ["The spectrum is that of independent particles, without local fields or spin–orbit coupling. The free electrons' damping isn't calculated, but taken as 0.1 eV. The transitions between bands are smeared by 0.1 eV, and their lifetimes, which would smooth peaks and dips, are left out.", "A reflectance is a flat surface's at normal incidence, and the colour is that of its mirror reflection in daylight. They and ε are means over polarisations. The film is free-standing and has that mean ε, and the sunlight is AM1.5G. The sphere is far smaller than the wavelength, and a value for a range is a mean over photon energy.", "r²SCAN misplaces the f levels of La, so the transitions from or to them are unreliable.", "The lowest plasmon is taken as the first energy at which ε₁ rises through zero with an ε₂ under 2, or under 5 if that zero is sharp. The strongest peak of energy loss can lie far higher. Over 8 eV ε₁ often grazes zero, so the plasmon can be many eV wide, and another zero could have counted. Its energy hasn't been tested against measurement."], "values": {"unscreened_plasma_energy_of_free_electrons_eV": 3.73, "lowest_plasmon_eV": 10.64, "interband_onset_eV": null, "reflectance_percent": {"450 nm": 59, "550 nm": 66, "633 nm": 64, "650 nm": 65}, "permittivity_at_633_nm": {"ε1": -7.5, "ε2": 26}, "interband_ε2": {"0.5 eV": 103, "0.75 eV": 65, "1 eV": 44, "1.25 eV": 39, "1.5 eV": 33, "2 eV": 26, "3 eV": 11, "5 eV": 10}, "plasmonic_quality_−ε1/ε2_at_633_nm": 0.29, "colour_CIELAB": {"L*": 85, "a*": -4, "b*": 5, "C*": 6}, "sunlight_absorbed_by_an_opaque_piece_percent": 35, "daylight_through_a_10_nm_film_percent": 18, "absorption_of_a_small_sphere_in_water_um2_per_um3": {"400 to 700 nm": 16, "700 to 1350 nm": 3.8}, "mean_interband_ε2_from_800_to_2500_nm": 53}, "structure": {"cell": {"a": 7.534}, "sites": [["La", "4a", 0, 0, 0], ["Rh", "16e", 0.6239, 0.6239, 0.6239], ["In", "4c", 0.25, 0.25, 0.25]], "relaxed_in": "r²SCAN", "starting_structure": "a calculated one from the Alexandria database"}, "ground_state": {"method": "r²SCAN", "program": "dft", "energy_above_hull_meV_per_atom": 95, "magnetic_order": "none"}, "notes_on_the_results": {"notes": ["The mean ε₁ first rises through zero at 3.56 eV, but with an ε₂ of 9.8 that is too damped to count as a plasmon. The lowest zero that is sharp, or has little loss, is the plasmon at 10.64 eV.", "The mean ε₂ of the transitions between bands is already over 1 at 0.3 eV, the lowest energy that is looked at, so no onset is given. A clear window, in which it stays under 1 just above the plasmon, is looked for only where the plasmon lies under 5 eV.", "The absorption of a small sphere of it in water has no strong, clear peak between 0.5 and 5 eV, but rises to 54 μm² per μm³ by 5 eV. The sphere's plasmon needs ε₁ near −3.5 and a small ε₂."]}, "run_times": {"this_property": ["r²SCAN single point with independent-particle optics (6 atoms, 8×8×8 k-mesh, 112 bands, k·p interpolation between the k-points): 27 s on 4 vCPUs (AMD EPYC)."]}}